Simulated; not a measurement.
{"formula": "Na4Co7O14", "space_group": "P-6", "property": "refractive index and optical absorption", "method": {"name": "r²SCAN+U by independent particles, moved to HSE06's gap, without excitons, local fields, phonons or spin–orbit coupling", "program": "dft", "known_error": "We have no test on magnets, and in our tests on 54 other crystals with direct gaps over 1.2 eV, it missed the refractive index measured below the gap by 3% on average."}, "notes": ["In a magnet one shift for all transitions is crude, and those within an ion's own shell, which colour many such crystals, are missing.", "The onsets share the error of HSE06's gap. In our tests on 44 magnetic insulators of 3d metals, HSE06 missed the measured gap, mostly an edge of absorption, by 0.7 eV on average, and was usually too wide.", "The remaining notes are on the crystal's structure and ground state.", "In our tests on oxides, the gap in r²SCAN with a U missed measured ones by 0.5 eV on average, and was about as often too wide as too narrow.", "r²SCAN+U can choose the wrong magnetic order, or give one to a crystal that really has none.", "With a U, an order of the d orbitals can distort a crystal far more than it really does."], "caution": "Some of these results are doubtful; see the notes after them.", "structure": {"cell": {"a": 7.434, "c": 11.014}, "sites": [["Na", "1a", 0, 0, 0], ["Na", "1b", 0, 0, 0.5], ["Na", "3j", 0.0362, 0.4451, 0], ["Na", "3k", 0.4611, 0.4055, 0.5], ["Co", "2g", 0, 0, 0.2506], ["Co", "6l", 0.1426, 0.7151, 0.2488], ["Co", "6l", 0.4288, 0.1435, 0.2523], ["O", "2h", "1/3", "2/3", 0.1559], ["O", "2i", "2/3", "1/3", 0.3456], ["O", "6l", 0.0501, 0.2392, 0.1608], ["O", "6l", 0.0999, 0.4804, 0.3362], ["O", "6l", 0.2375, 0.1943, 0.3406], ["O", "6l", 0.4728, 0.3797, 0.1646]], "relaxed_in": "r²SCAN+U (U = 2.3 eV on Co)", "starting_structure": "a calculated one from the Materials Project"}, "values": {"refractive_index_at_long_wavelengths": 2.35, "electronic_permittivity": 5.51, "refractive_index_at_589_nm": 2.58, "refractive_index_at_589_nm_by_polarisation": {"across c": 2.76, "along c": 2.18}, "birefringence_at_long_wavelengths": 0.43, "birefringence_at_589_nm": 0.589, "abbe_number": null, "onset_of_direct_absorption_at_1_per_μm_eV": 2.52, "onset_above_band_gap_eV": 0.16, "onset_of_direct_absorption_at_10_per_μm_eV": 2.69, "direct_absorption_at_589_nm_per_μm": 0, "efficiency_of_an_ideal_solar_cell_0.5_μm_thick_by_direct_absorption_percent": 12.3}, "ground_state": {"method": "r²SCAN+U", "program": "dft", "energy_above_hull_meV_per_atom": 0, "magnetic_order": "antiferromagnetic"}, "notes_on_the_results": {"notes": ["Every transition is moved up by 1.03 eV, which makes the least direct gap 2.37 eV, as in HSE06. That is also its band gap.", "The transition across r²SCAN+U's least direct gap is forbidden or nearly so: its Kane energy 2|p|²/m is under 0.01 eV. The first transition at that point whose mean Kane energy is 1 eV or more lies 1.71 eV higher.", "Some polarisation reaches 1 per μm at 2.44 eV, and at 2.61 eV all of them do, a spread of 0.17 eV. By axis, it is first reached at 2.47 eV across c and 2.61 eV along c. In between, the strongest absorption falls back to 1.5 per μm, at 2.52 eV.", "Up to 9 eV, the mean ε₂, smoothed by 0.1 eV, has peaks of 3.9 at 3.3 eV, 5.5 at 4.1 eV, 7.5 at 5.1 eV and 7.4 at 5.8 eV.", "The mean index rises by 0.4072 from 656 to 486 nm, for an Abbe number of 3.9, which doesn't count, since the crystal absorbs at or near those wavelengths.", "Sunlight (AM1.5G) offers 8.0 mA/cm² above the band gap of 2.37 eV, of which a film 500 nm thick on a mirror, with no reflection at its front, absorbs 6.5. With only the radiative loss of a perfect absorber with that gap, a film's efficiency would be 12.3%.", "The order of its spins splits polarisations that the given structure makes alike, so the spread of the onsets is unsure, and the birefringence may owe something to that order.", "The remaining notes are on the crystal's structure and ground state.", "The crystal's relaxation began in space group P6_3/m with 50 atoms in the primitive cell, and didn't keep that symmetry."]}, "run_times": {"this_property": ["HSE06 single point with band energies (100 atoms, 4 k-points, bands at 1 k-point, spin-polarised): 6.7 min on 32 vCPUs (Intel Xeon).", "r²SCAN+U single point with independent-particle optics (100 atoms, 72 k-points, 867 bands, k·p interpolation between the k-points, spin-polarised): 41 min on 32 vCPUs (Intel Xeon).", "r²SCAN+U single point with independent-particle optics (100 atoms, 72 k-points, 1 k-point for the optics, 260 empty bands, spin-polarised): 98 min on 32 vCPUs (Intel Xeon).", "Together these used 78 vCPU-hours."]}}